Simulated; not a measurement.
{"material": "amorphous Sb₅₈Ga₆Te₃₀S₆", "family": "infrared chalcogenide glasses", "design": {"base": "Sb", "second": "S", "second_percent": 6, "third": "Te", "third_percent": 30, "fourth": "Ga", "fourth_percent": 6}, "nominal_atomic_percent": {"Ga": 6.0, "S": 6.0, "Sb": 58.0, "Te": 30.0}, "method": "One cell of this glass, which learned potentials quenched from the melt and DFT then relaxed. One cell's values scatter about the glass's. The melts were cooled under a load, which was chosen to bring six trial glasses near their measured densities. So fast a quench leaves more disorder than a real glass has, and the composition may really crystallise or unmix. VASP then calculated the cells in r²SCAN+rVV10 at one k-point, without spin. A cell counts as relaxed if no force is over 0.15 eV/Å. A learned potential proposes how the ions follow a strain or a field, and directions in which it slides are pinned. That can leave one cell's modulus a fifth too high. The moduli are Voigt's averages, an upper bound. Neighbours are counted within 0.4 Å of the sum of their covalent radii but not across four-membered rings, and their means are over the atoms. The mean bond length averages each kind of bond's median. The formation energy is from the elements' crystals and molecules, whose runs had their own cutoff and k-meshes, with no correction. The electrons' responses are plain r²SCAN's. The spectrum is of independent electrons on a finer mesh, with the empty bands raised by HSE06's shift. Tauc's line is fitted where α is 100,000 to 400,000 per cm. The index is at 1550 nm, from that spectrum alone. The index leaves out the defects' absorption, below the Tauc gap or under 0.25 eV in r²SCAN. A nearly gapless cell's index can be a fifth from the others'.", "check_against_measurements": {"summary": "Against measurements on chalcogenide films and glasses, this method's mean error, and its root-mean-square error in a change, were: density 3% low and 4% (32 cases, and 1 with no value); Young's modulus 14% low and 20% (32 cases); index 7% high and 11% (18 cases); dielectric constant κ 4% high and 24% (8 cases, and 2 with no value); Tauc gap 22% low and 29% (27 cases). Over amorphous materials of all sorts, they were 1% high and 2% for 50 bond lengths, and 1% high and 13% for 53 coordination numbers. Between like materials the Tauc gap did no better than predicting no change. There were too few cases to judge dielectric constant κ. No formation energy or thermal conductivity was compared.", "properties": {"density": {"bar": "met", "least_change_taken_as_resolved": "10%"}, "Young's modulus": {"bar": "missed, with an error in a change of 20%, against a bar of 13% and 44% for predicting no change", "least_change_taken_as_resolved": "22%"}, "refractive index": {"bar": "missed, with an error in a change of 11%, against a bar of 3.5% and 22% for predicting no change", "least_change_taken_as_resolved": "13%"}, "mean bond length": {"bar": "missed, with an error in a change of 2.7% among films, against a bar of 2% and 22% for predicting no change", "least_change_taken_as_resolved": "4%"}, "mean coordination number": {"bar": "missed, with an error in a change of 13% (15% among films), against a bar of 10% and 69% for predicting no change", "least_change_taken_as_resolved": "17%"}}, "failed": {"Tauc gap, between like materials": "an error in a change of 29%, against a bar of 9% and 24% for predicting no change"}}, "atoms_in_the_cell": {"Ga": 6, "S": 6, "Sb": 58, "Te": 30}, "density_g_per_cm3": 5.865, "youngs_modulus_gpa": 29.128, "mean_coordination": 2.82, "mean_bond_length_angstrom": 2.827, "formation_energy_ev_per_atom": -0.014, "bulk_modulus_gpa": 22.058, "shear_modulus_gpa": 11.379, "failures": [], "structure_from_the_learned_potential": {"cubic_cell_side_angstrom": 14.618, "positions_angstrom": {"Ga": [[1.62, 5.814, 12.935], [1.617, 11.841, 11.128], [0.091, 9.004, 9.198], [2.904, 11.152, 7.928], [12.845, 6.747, 11.194], [2.474, 12.012, 0.059]], "S": [[3.375, 11.722, 12.579], [13.684, 7.01, 9.14], [1.056, 9.595, 11.208], [1.953, 12.795, 9.117], [13.956, 5.363, 12.682], [2.56, 3.997, 13.96]], "Sb": [[6.896, 9.68, 3.594], [12.695, 11.792, 4.102], [8.858, 7.01, 8.246], [2.581, 0.658, 11.699], [4.703, 0.001, 7.119], [8.916, 3.626, 4.167], [7.395, 12.69, 12.172], [7.426, 8.604, 10.968], [9.004, 14.312, 8.754], [14.194, 3.108, 6.142], [0.041, 10.978, 0.329], [12.004, 3.699, 2.914], [7.732, 3.584, 10.185], [13.508, 0.499, 9.749], [0.469, 6.656, 2.465], [11.851, 11.779, 11.524], [8.296, 12.728, 1.01], [0.152, 2.128, 11.76], [6.428, 5.814, 12.694], [4.564, 11.506, 1.654], [12.804, 7.015, 0.152], [6.353, 10.187, 13.183], [2.618, 10.981, 3.711], [9.86, 10.914, 6.556], [5.181, 4.776, 1.861], [13.056, 1.217, 4.259], [14.034, 13.298, 1.951], [7.029, 11.681, 8.189], [8.16, 7.52, 2.071], [4.403, 7.681, 6.875], [11.296, 13.408, 7.216], [14.479, 9.668, 2.973], [14.066, 1.052, 0.127], [9.095, 7.021, 12.78], [13.19, 5.849, 4.492], [4.424, 2.253, 5.288], [7.229, 3.735, 14.616], [11.268, 3.243, 13.242], [10.818, 7.488, 4.244], [6.881, 5.713, 3.956], [3.325, 8.718, 11.968], [5.668, 7.269, 0.489], [12.214, 9.266, 6.041], [10.435, 5.292, 0.525], [14.484, 3.647, 1.435], [5.358, 13.066, 10.191], [0.86, 3.69, 9.437], [2.14, 0.092, 14.467], [3.757, 3.649, 7.729], [5.686, 1.466, 13.712], [4.007, 3.119, 12.091], [10.864, 9.092, 8.625], [2.732, 5.38, 3.845], [7.158, 2.683, 6.282], [1.712, 13.703, 3.67], [8.915, 11.004, 10.337], [3.992, 1.622, 1.385], [11.001, 1.399, 0.967]], "Te": [[8.846, 10.129, 14.505], [2.062, 7.923, 14.466], [11.758, 9.154, 1.945], [12.688, 3.183, 8.836], [9.575, 2.47, 8.261], [14.513, 13.137, 5.808], [2.031, 5.675, 6.685], [4.135, 7.965, 4.054], [10.44, 5.519, 10.761], [8.78, 2.115, 12.465], [4.381, 11.873, 5.849], [1.283, 1.386, 7.683], [4.842, 10.105, 9.467], [5.779, 1.498, 9.625], [10.917, 13.286, 0.161], [14.294, 13.059, 12.405], [6.009, 5.37, 7.77], [7.345, 14.425, 6.101], [10.262, 5.342, 6.454], [5.241, 14.043, 2.695], [7.291, 8.736, 6.344], [13.175, 11.253, 9.069], [10.501, 0.243, 4.91], [12.068, 8.76, 12.621], [1.379, 2.613, 3.626], [1.381, 9.311, 6.97], [8.897, 11.707, 3.633], [11.009, 14.532, 11.079], [8.357, 1.512, 2.012], [2.812, 6.257, 10.639]]}}, "structure_relaxed_by_dft": {"cubic_cell_side_angstrom": 14.822, "positions_angstrom": {"Ga": [[1.569, 5.869, 13.031], [1.686, 12.016, 11.311], [0.113, 9.149, 9.341], [2.925, 11.38, 8.085], [13.044, 6.893, 11.326], [2.584, 12.249, 0.016]], "S": [[3.475, 11.902, 12.746], [13.924, 7.138, 9.278], [1.172, 9.752, 11.314], [1.981, 13.032, 9.316], [14.117, 5.383, 12.749], [2.468, 4.041, 14.081]], "Sb": [[6.931, 9.734, 3.538], [12.861, 11.914, 4.148], [8.905, 7.149, 8.101], [2.752, 0.637, 11.902], [4.791, 0.174, 7.245], [8.979, 3.549, 4.105], [7.513, 12.942, 12.323], [7.72, 8.778, 11.124], [9.364, 14.456, 9.041], [14.228, 3.219, 6.298], [0.177, 11.109, 0.401], [12.167, 3.614, 2.881], [8.059, 3.529, 10.098], [13.741, 0.454, 9.56], [0.428, 6.671, 2.555], [12.067, 11.902, 11.667], [8.333, 12.965, 1.083], [0.156, 1.808, 11.811], [6.659, 6.009, 12.896], [4.63, 11.857, 1.721], [13.086, 6.94, 0.095], [6.487, 10.396, 13.245], [2.756, 11.159, 3.826], [9.998, 10.969, 6.651], [5.185, 4.97, 1.786], [13.154, 1.151, 4.524], [14.404, 13.401, 2.078], [7.067, 11.843, 8.349], [8.27, 7.537, 2.134], [4.448, 7.843, 6.86], [11.45, 13.413, 7.286], [14.718, 9.74, 3.171], [14.23, 0.87, 0.286], [9.324, 7.182, 12.992], [13.273, 5.841, 4.469], [4.54, 2.396, 5.402], [7.286, 3.906, 0.048], [11.317, 3.329, 13.286], [10.995, 7.6, 4.252], [6.95, 5.678, 3.969], [3.35, 8.782, 12.21], [5.841, 7.469, 0.485], [12.377, 9.357, 6.145], [10.678, 5.243, 0.535], [14.762, 3.469, 1.598], [5.517, 13.357, 10.302], [0.827, 3.696, 9.777], [2.173, 0.111, 14.658], [3.744, 3.831, 7.79], [5.709, 1.647, 14.022], [4.006, 3.21, 12.303], [10.961, 9.131, 8.664], [2.698, 5.416, 4.002], [7.286, 2.753, 6.318], [1.804, 13.846, 3.89], [9.04, 11.305, 10.473], [3.911, 1.769, 1.42], [11.044, 1.43, 0.823]], "Te": [[8.893, 10.35, 14.718], [2.018, 7.975, 14.594], [12.118, 9.218, 1.955], [12.862, 3.19, 9.215], [9.916, 2.31, 8.271], [14.632, 13.306, 5.921], [1.953, 5.82, 6.783], [4.295, 7.849, 4.007], [10.594, 5.723, 10.888], [8.807, 2.219, 12.491], [4.387, 12.176, 5.989], [1.322, 1.601, 7.777], [4.923, 10.353, 9.617], [5.9, 1.591, 9.843], [10.961, 13.487, 0.181], [14.538, 13.073, 12.74], [5.963, 5.619, 7.796], [7.42, 14.719, 6.223], [10.246, 5.391, 6.37], [5.189, 14.414, 2.784], [7.241, 8.951, 6.322], [13.383, 11.386, 9.226], [10.59, 14.808, 4.921], [12.458, 8.89, 12.878], [1.194, 2.618, 3.994], [1.341, 9.591, 7.088], [8.751, 11.963, 3.722], [11.355, 14.687, 11.199], [8.43, 1.364, 2.004], [2.846, 6.393, 10.809]]}}, "run_times": ["melt and quench on a learned NEP in LAMMPS, and an anneal on PET-MAD-S 1.6, 6 runs (100 atoms): 898 to 1,168 s each on 4 vCPUs (AMD EPYC).", "r²SCAN+rVV10 relaxation in VASP, 6 runs (100 atoms): 703 to 1,466 s each on 16 vCPUs (AMD EPYC, Intel Xeon).", "a step, with no result, 4 runs: 116 to 14,931 s each on 16 vCPUs (AMD EPYC).", "r²SCAN+rVV10 elastic constants in VASP, 6 runs (100 atoms): 1,025 to 2,136 s each on 16 vCPUs (AMD EPYC).", "HSE06 levels in VASP, 4 runs (100 atoms): 193 to 251 s each on 16 vCPUs (AMD EPYC, Intel Xeon).", "r²SCAN optical spectrum in VASP, 4 runs (100 atoms): 513 to 861 s each on 16 vCPUs (AMD EPYC)."]}